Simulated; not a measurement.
{"formula": "CaY2ZrO6", "space_group": "R3", "property": "point defect", "of": {"defect": "La on Ca's site"}, "method": {"name": "HSE06 supercell at one k-point, with the atoms held where r²SCAN left them after a search in PBEsol, and corrected for its size", "program": "VASP 6.6.1, with our DFT code for the band gap and the permittivities, and pydefect 0.10.1 for the correction"}, "notes": ["Charges from +1 to −3 were calculated, in a supercell of 60 atoms whose images lie 10.0 Å apart. There, at one mean-value k-point, away from Γ, VASP relaxed 21 defect structures with PBEsol, and then, with r²SCAN, the best at each charge that the defect held. A relaxation stops, often at its first step in the second functional, once it is predicted to gain under 4 meV more in the first or 8 meV in the second, and that gain is counted. One that runs out of steps may have up to 50 meV left. The size correction (after Kumagai and Oba) uses a static permittivity of 14.8 to 15.3 by axis.", "VASP then ran HSE06 on four of the defect's structures and on the perfect cell, with the atoms held. Those are the states that were stable in r²SCAN or might become so, with any other spin that lay lowest in PBEsol but that neither of the two could hold, and the hybrid hasn't tested any other charge. The valence-band top is the perfect cell's highest level, moved by r²SCAN's step from its k-point to the true top, and the gap of 6.2 eV is HSE06's by our DFT code.", "The remaining notes are on the crystal's structure and ground state.", "The gap in r²SCAN is typically 20 to 30% too narrow, by our tests."], "caution": "Some of these results are doubtful; see the notes after them.", "values": {"host_band_gap_eV": 6.23, "stable_charges": null, "transition_levels": [{"charges": "+1/0", "above_valence_band_eV": null, "below_conduction_band_eV": null}, {"charges": "0/-2", "above_valence_band_eV": null, "below_conduction_band_eV": null}, {"charges": "-2/-3", "above_valence_band_eV": null, "below_conduction_band_eV": null}]}, "structure": {"cell": {"a": 5.707, "c": 14.949}, "sites": [["Ca", "3a", 0, 0, 0], ["Y", "3a", 0, 0, 0.2188], ["Y", "3a", 0, 0, 0.7207], ["Zr", "3a", 0, 0, 0.5086], ["O", "9b", 0.01, 0.3697, 0.7807], ["O", "9b", 0.0586, 0.6748, 0.2741]], "relaxed_in": "r²SCAN", "starting_structure": "a calculated one from the Alexandria database"}, "ground_state": {"method": "r²SCAN", "program": "our DFT code", "energy_above_hull_meV_per_atom": 43, "magnetic_order": "none"}, "notes_on_the_results": {"notes": ["As the Fermi level rises through the gap, the defect's charge seems to go from +1 to 0, then −2, then −3. (+1/0) isn't settled: at a charge of 0, the study in r²SCAN, with self-interaction taken out, traps its electron, and the hybrid binds it less than that study does, and by under 0.6 eV if at all, on a structure from that study. (0/−2) isn't settled: at a charge of 0, the study in r²SCAN, with self-interaction taken out, traps its electron, and the hybrid binds it less than that study does, and by under 0.6 eV if at all, on a structure from that study. The charge of −2 may not be stable at all, since the state at a charge of 0 may lie lower. (−2/−3) isn't settled, and came out 6.15 eV above the valence-band top and 0.08 eV below the conduction-band bottom.", "Counting from the valence-band top, the study from r²SCAN's energies, in the same gap, has (+1/0) at 5.37 eV; (0/−2) unsettled at 6.01 eV; (−2/−3) at 6.02 eV. That study's energy at a charge of 0 isn't plain r²SCAN's, whose self-interaction tends to spread a carrier. The trapped electron's energy is taken from its orbital, as calculated in the same structure without that carrier.", "At a charge of +1, it has 6 O at 2.31 to 2.52 Å, where Ca had 6 O at 2.29 to 2.46 Å. At a charge of −2, with one unpaired electron and 63% of the atoms' spin on one Y and one La, it has 6 O at 2.37 to 2.62 Å, where Ca had 6 O at 2.29 to 2.46 Å, and lies 0.3 Å off the site. At a charge of −3, with two unpaired electrons and 68% of the atoms' spin on one La, two Y and one Zr, it has 6 O at 2.37 to 2.64 Å, where Ca had 6 O at 2.29 to 2.46 Å, and lies 0.3 Å off the site, and one O atom has moved 0.7 Å away from the defect's site.", "With self-interaction taken out, the study in r²SCAN traps an electron 0.86 eV from the conduction-band bottom, at a charge of 0. Methods can differ by half an eV or more on such a carrier, even on one structure.", "Where La has a partly filled d or f shell, its levels are less sure, since its structures and spins come from semilocal functionals, and a hybrid too can misplace such a shell. That near the conduction-band bottom, and at so high a charge, (−2/−3) may not lie in the gap at all, given the error of the correction for the cell's size. At a charge of −1 the extra electrons spread widely from each of the search's usual starting structures that settled in PBEsol, whose conduction band lies too low. A DX centre isn't ruled out.", "These further numbers aren't settled. A state at a charge of 0 isn't counted, since a carrier is bound less than in r²SCAN with its self-interaction taken out. If it is counted, then by HSE06's own states, at +1, 0, −2 and −3, (+1/0) lies 0.35 eV below the conduction-band bottom, and (0/−2) lies 0.30 eV below the conduction-band bottom.", "Each charge's spin was chosen at a k-point that splits degenerate levels, and in PBEsol unless another came close there, so a higher one may be the true one. This La has its usual valence at a charge of +1, so at −2 and −3 the last electrons may be trapped on the host's atoms beside it. Only the nearest neighbours are listed, so longer bonds may be left out.", "HSE06 often makes so wide a gap too narrow, by a few tenths of an eV or, in the widest, by over 2 eV, so levels may lie further from one edge or both than is given, and one just inside the true gap may be missed."], "on_the_method": {"known_error": "Twenty donors' levels were 0.13 eV from measured ones on average, but the eight deeper than 0.1 eV were 0.3 off and the worst 1.2."}}, "run_times": {"this_property": ["Our DFT code, r²SCAN single point (10 atoms, 4×4×4 k-mesh): 6 s on 4 vCPUs (AMD EPYC).", "Our DFT code, HSE06 single point with band energies (10 atoms, 50 k-points, bands at 6 k-points): 74 s on 16 vCPUs (AMD EPYC).", "Our DFT code, r²SCAN single point with band energies (10 atoms, 5×5×5 k-mesh, bands at 4 k-points): 5 s on 4 vCPUs (AMD EPYC).", "Our DFT code, r²SCAN DFPT Γ-point phonons, permittivity and Born charges with their ground state (10 atoms, 4×4×4 k-mesh, further k-points of its own for the field's response): 19 s on 16 vCPUs (AMD EPYC).", "pydefect, finite-size charge corrections, 35 runs: 2 to 4 s each on 4 vCPUs, summing to 84 s.", "Its runs, timed or not, include those on the perfect crystal, and the semilocal search for the defect's structures."]}}